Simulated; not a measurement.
{"formula": "Sc5Rh6Ga", "space_group": "Immm", "property": "optical response and colour of a metal", "method": {"name": "r²SCAN", "program": "dft", "known_error": "In our tests on 21 metals, its reflectance near 633 nm missed the measured one by 4 percentage points in the median, but by 19 to 28 in copper, TiN and AuAl₂, and in an earlier test by 38 in VN."}, "notes": ["The spectrum is that of independent particles, without local fields or spin–orbit coupling. The free electrons' damping isn't calculated, but taken as 0.1 eV. The transitions between bands are smeared by 0.1 eV, and their lifetimes, which would smooth peaks and dips, are left out.", "A reflectance is a flat surface's at normal incidence, and the colour is that of its mirror reflection in daylight. They and ε are means over polarisations. The film is free-standing and has that mean ε, and the sunlight is AM1.5G. The sphere is far smaller than the wavelength, and a value for a range is a mean over photon energy. The dip is the lowest clear local minimum from 390 to 750 nm, and its place is only rough.", "The lowest plasmon is taken as the first energy at which ε₁ rises through zero with an ε₂ under 2, or under 5 if that zero is sharp. The strongest peak of energy loss can lie far higher. Over 8 eV ε₁ often grazes zero, so the plasmon can be many eV wide, and another zero could have counted. Its energy hasn't been tested against measurement."], "values": {"unscreened_plasma_energy_of_free_electrons_eV": 3.23, "least_unscreened_plasma_energy_over_polarisations_eV": 3.03, "polarisation_of_plasmon_and_onset": "along b", "lowest_plasmon_eV": 12.21, "interband_onset_eV": null, "reflectance_percent": {"450 nm": 33, "550 nm": 43, "633 nm": 54, "650 nm": 55}, "permittivity_at_633_nm": {"ε1": -4.2, "ε2": 13}, "dip_in_reflectance": {"wavelength_nm": 430, "reflectance_percent": 32}, "interband_ε2": {"0.5 eV": 98, "0.75 eV": 61, "1 eV": 49, "1.25 eV": 31, "1.5 eV": 21, "2 eV": 12, "3 eV": 8.1, "5 eV": 15}, "plasmonic_quality_−ε1/ε2_at_633_nm": 0.33, "colour_CIELAB": {"L*": 73, "a*": 5, "b*": 13, "C*": 14}, "sunlight_absorbed_by_an_opaque_piece_percent": 43, "daylight_through_a_10_nm_film_percent": 40, "width_of_hyperbolic_range_eV": 0.0, "absorption_of_a_small_sphere_in_water_um2_per_um3": {"400 to 700 nm": 20, "700 to 1350 nm": 5.4}, "mean_interband_ε2_from_800_to_2500_nm": 48}, "structure": {"cell": {"a": 4.477, "b": 6.372, "c": 13.412}, "sites": [["Sc", "2a", 0, 0, 0], ["Sc", "4i", 0, 0, 0.3406], ["Sc", "4j", 0.5, 0, 0.1691], ["Rh", "4h", 0, 0.2504, 0.5], ["Rh", "8l", 0, 0.2515, 0.165], ["Ga", "2d", 0.5, 0, 0.5]], "relaxed_in": "r²SCAN", "starting_structure": "a calculated one from the Alexandria database"}, "ground_state": {"method": "r²SCAN", "program": "dft", "energy_above_hull_meV_per_atom": 19, "magnetic_order": "none"}, "notes_on_the_results": {"notes": ["The free electrons' plasma energy is 3.23 eV (3.0 along a, 3.5 along b and 3.1 along c). The plasmon is given for light polarised along b, where the crystal conducts best. That polarisation's ε₁ first rises through zero at 2.34 eV, but with an ε₂ of 10 that is too damped to count as a plasmon. The lowest zero that is sharp, or has little loss, is the plasmon at 12.21 eV.", "Up to 8 eV, the mean ε₂ of the transitions between bands has a local peak of 20 at 4.5 eV. For light polarised along b, the ε₂ of the transitions between bands is already over 1 at 0.3 eV, the lowest energy that is looked at, so no onset is given. A clear window, in which it stays under 1 just above the plasmon, is looked for only where the plasmon lies under 5 eV.", "Between 0.5 and 5 eV, a small sphere of it in water absorbs with its most prominent peak at 2.26 eV, where its cross-section for each volume is 23 μm² per μm³ and ε is 0.05 + 8.6i for the polarisation that absorbs most. By 5 eV that cross-section has risen further, to 35. The sphere's plasmon needs ε₁ near −3.5 and a small ε₂.", "From 0.3 eV, the lowest energy that is looked at, to 0.49 eV, ε₁ is negative for one polarisation and positive for another, and that is the widest of several such stretches. But to count as hyperbolic it has to be larger in size than ε₂ in both, and no such range is 0.05 eV wide. Within that stretch it comes nearest at 0.34 eV, where ε is 26 + 138i along a, −61 + 99i along b and −1.2 + 140i along c."]}, "run_times": {"this_property": ["r²SCAN single point with independent-particle optics (12 atoms, 320 k-points, 160-point k-mesh for the optics, 200 bands, k·p interpolation between the k-points): 3.2 min on 4 vCPUs (AMD EPYC)."]}}